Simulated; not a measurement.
{"property": "capture of carriers at a defect's level", "host": "4H-SiC", "formula": "SiC", "space_group": "P6_3mc", "defect": "N on a site of C next to an interstitial H", "symbol": "N_C–H_i", "level": "(+1/0)", "lies_on": "the quasi-cubic site of C", "series": ["Capture at the levels of N_C–H_i in 4H-SiC", "Capture at the (+1/0) level of N_C in 4H-SiC, alone and with a neighbouring defect", "Capture at the (+1/0) level of H_i in 4H-SiC, alone and with a neighbouring defect"], "method": "Every value is calculated by DFT, and not measured, in our plane-wave PAW DFT code. Each is under its method's name: the screened hybrid HSE06; DD-r²SCAN, which is r²SCAN with a share of 1/ε∞ = 0.151 of unscreened exact exchange; the middle-range hybrid HISS; or plain r²SCAN, whose gap is too narrow. The cell has 160 sites, on r²SCAN's lattice, with a shifted 2×2×2 k-mesh and smooth cutoffs centred on 480 eV (HSE06 and HISS) and 510 eV (DD-r²SCAN and r²SCAN). Each charge's start came from a search of many sites, shapes and spins in r²SCAN and HSE06, on an earlier build. HSE06 relaxed those starts. To find two states that a downhill path joins, one charge's structure is then given the other charge and relaxed. Each method relaxed both states at those spins, and followed each along the line through the minima, with closed shells kept unpolarised. Lower electronic states were searched for at both minima's structures, and not at the other points. The points take a looser SCF tolerance than the default, which moved a test's energy by under 0.2 meV. Where the carrier leaves its orbital on the defect, the difference of the two curves is extended as a straight line. Levels have Kumagai and Oba's correction (Phys. Rev. B 89, 195205), and count from that method's own band edges. The ions beyond the cell are added, as a second vibration that a point charge displaces, to the relaxation energies, Huang–Rhys factors, light, barriers and cross-sections. Cross-sections follow Alkauskas, Yan and Van de Walle (Phys. Rev. B 90, 075202), on each method's anharmonic curves. All take HSE06's electron–phonon coupling with the bands within 26 meV of the edge, uncorrected for the cell's charge, and a point charge's Sommerfeld factor at HSE06's harmonic mean mass. That analysis is by our own code. There is no spin–orbit coupling, dispersion term, vibrational entropy or narrowing of the gap by vibrations.", "lab_check": {"result": "This kind missed most of the marks that were set before it was compared with measurements. Only its levels passed. The figures are HSE06's, mostly for Si, Ge and GaN, and no gate oxide or silicon nitride was checked.", "levels": "Passed in HSE06 and DD-r²SCAN, and missed in the other two. 55 of 57 were found, and missed by 0.13 eV on average (10% of the gap), and by up to 0.67. DD-r²SCAN's missed by 0.13, HISS's by 0.18 and r²SCAN's by 0.28. Differences within a host missed by 0.14 eV, which is 90% of their mean size, though those over 0.2 eV had the right sign in 93% of pairs. The only three in oxides (Ga₂O₃ and ZnO) were all about 0.4 eV too shallow (34 to 71% of their depth). HSE06's gaps of GaN and AlN are 8% too narrow, and the other hybrids' 5 to 16% too wide. Oxides' gaps may be further off.", "relaxation_energies": "Missed. 20 were too large by 0.17 eV on average (53% of the measured mean), as an offset and not a factor, and the other hybrids' were larger still. In GaN about 0.07 eV of that comes from how the measured ones are defined. Changes within a host were good to 28%, and those over 0.1 eV had the right sign in 96% of pairs. Ten phonon energies were 37% too low, largely as they leave out the ions beyond the cell.", "light": "Missed. All 16 energies were too low, by 0.45 eV on average (17%; DD-r²SCAN's missed by 12% and HISS's by 11%) and by up to 1.3 in ZnO, though changes over 0.2 eV within a host all had the right sign. Ten widths in GaN were within 11% on average, but their order was unreliable.", "cross_sections": "Missed badly. 30 of 44 got a value. The 16 that release under three times their relaxation energy were off by a median factor of 10, and by up to 10⁵. The other 14 were off by a median factor of about 6,000, and by up to 10¹⁰ or more, nearly all too low, as were all 7 at attractive centres.", "barriers": "Missed. The cross-sections' own had a value for only 11, which missed by 0.02 eV on average, or as much as their size. Of the 16 classical barriers on the curves, 8 were under 0.1 eV, and the rest were 0.12 to 2.3 eV. So a high barrier or a small cross-section here doesn't show that the real capture is slow."}, "known_error": "A random sample, of 69 levels of 25 defects, was repeated in HSE06 in a cell about twice as large, at one k-point. In gaps over 2 eV the levels moved by 0.3% of the gap on average, the relaxation energies by 1.5% of their mean and the barriers by 5% of theirs. In narrower gaps those were 1.3%, 7% and 27%, the last mostly in a few cases. Cross-sections typically moved under twofold, but at worst by over 10⁵ (in Ge). By the later, fuller set of those repeats, about one in nine distances between the minima, and one in seven Huang–Rhys factors, moved by 10% or more. Searching 26 crossings in all coordinates changed their barriers by about 20% of their mean, and lowered 5 by over 0.1 eV. In a small cell, VASP's HSE06 repeated 172 sums of the two relaxation energies to 0.3% of their mean in the wider gaps, and to 0.5% in the narrower. In one more it ended in another electronic state, and was 55% higher. A barrier that rests on an extended curve is rough. Searching 61 defects again, with three times the random moves, found a lower state at 7 of their 183 stable charges (4%).", "definitions": "Q is the mass-weighted distance along the straight line from the higher charge's minimum (x = 0) to the lower's (x = 1). A charge's relaxation energy is its energy at the other's structure above its own minimum. Its phonon energy is from the cell's curvature along Q about that minimum, and its Huang–Rhys factor counts the phonons in its relaxation. A barrier on the curves is the least classical energy at which the two states meet, with the carrier at its band's edge. Tunnelling or a crossing off the line can make a real activation energy far lower, and a repulsive centre's field adds to it. Marcus's is (released − λ)²/4λ, for the mean relaxation energy λ, where the two are within twofold. A capture is inverted if it releases more than the final charge's relaxation energy. Light's energies are vertical ones, between the level and that band's edge. They're given where they lie in the gap and both charges keep the carrier on the defect, and don't show that it glows. A width is at half height, for a Gaussian. It takes one vibration along the line for all those in the cell, and so is narrower than they would give wherever soft and stiff ones both take part. A cross-section is for direct capture by many phonons alone, into one final structure, and is the coefficient over √(3kT/m), with the density-of-states mass. It leaves out capture through excited or hydrogen-like states, other vibrations, Auger capture and light, so a real one can be far larger. The carrier is taken to be in its band, though many oxides trap holes by themselves. A host's atom between the sites, with an empty site beside it, has sometimes just swung aside by about 1 Å, with its bonds whole. A small v is a vacancy.", "notes_with_values_in_HSE06_unless_they_name_another_method": ["Some of these results are doubtful; see the notes after them."], "band_gap_eV": {"HSE06": 3.14, "DD-r²SCAN": 3.5, "HISS": 3.68, "r²SCAN": 2.61}, "level_above_valence_band_eV": {"HSE06": 0.47, "DD-r²SCAN": 0.58, "HISS": 0.7, "r²SCAN": 0.1}, "distance_between_the_minima_u½Å": {"HSE06": 1.17, "DD-r²SCAN": 1.19, "HISS": 1.24, "r²SCAN": 1.11}, "longest_move_of_an_atom_Å": {"HSE06": 0.26, "DD-r²SCAN": 0.25, "HISS": 0.29, "r²SCAN": 0.21}, "part_of_each_relaxation_energy_from_ions_beyond_the_cell_eV": 0.09, "states": [{"charge": 1, "net_spin_μB": 1, "structure_in_HSE06": "One H lies between the sites, with 3 Si at 1.92 to 1.99 Å, 3 C at 2.07 to 2.12 Å and 1 N at 2.30 Å. One N lies on a 4-fold site of C, with 4 Si at 1.89 to 1.92 Å and 1 H at 2.30 Å. Those two atoms are 2.30 Å apart.", "relaxation_is_a_rough_one_from_an_extended_curve_in": "r²SCAN", "relaxation_energy_eV": {"HSE06": 0.67, "DD-r²SCAN": 0.67, "HISS": 0.81, "r²SCAN": 0.59}, "phonon_energy_meV": {"HSE06": 61, "DD-r²SCAN": 60, "HISS": 64, "r²SCAN": 57}, "Huang_Rhys_factor": {"HSE06": 10.0, "DD-r²SCAN": 10.0, "HISS": 12.0, "r²SCAN": 9.6}}, {"charge": 0, "net_spin_μB": 0, "structure_in_HSE06": "One H lies between the sites, with 3 Si at 1.67 to 1.97 Å. One N lies on a 4-fold site of C, with 4 Si at 1.84 to 1.93 Å and 1 H at 2.16 Å. Those two atoms are 2.16 Å apart.", "relaxation_energy_eV": {"HSE06": 0.88, "DD-r²SCAN": 0.89, "HISS": 1.03, "r²SCAN": 0.74}, "phonon_energy_meV": {"HSE06": 75, "DD-r²SCAN": 75, "HISS": 78, "r²SCAN": 72}, "Huang_Rhys_factor": {"HSE06": 11.0, "DD-r²SCAN": 11.0, "HISS": 13.0, "r²SCAN": 9.8}}], "electron_capture": {"reaction": "N_C–H_i(+1) + e⁻ → N_C–H_i(0)", "centre": "attractive", "energy_released_eV": {"HSE06": 2.67, "DD-r²SCAN": 2.92, "HISS": 2.98, "r²SCAN": 2.51}, "Marcus's_barrier_eV": {"HSE06": 1.16, "DD-r²SCAN": 1.47, "HISS": 1.16, "r²SCAN": 1.27}, "emitted_light_eV": {"HSE06": 1.79, "DD-r²SCAN": 2.03, "HISS": 1.95, "r²SCAN": 1.77}, "its_width_at_0_K_eV": {"HSE06": 0.59, "DD-r²SCAN": 0.59, "HISS": 0.63, "r²SCAN": 0.54}, "doubts_on_the_cross_section": "In HSE06 the capture releases over three times its relaxation energy, where one vibration gives far too little, and other routes usually take over. An attractive centre often captures much faster through its hydrogen-like states.", "direct_multiphonon_cross_section_at_300_K_cm²": {"HSE06": 6.4e-21, "DD-r²SCAN": 1.5e-22, "HISS": 2.5e-21, "r²SCAN": 2.5e-21}, "its_range_among_the_hybrids_in_decades": 1.6, "in_HSE06": {"coupling_eV_per_u½Å": 0.059, "coupling_taken_at": "N_C–H_i(0)", "Sommerfeld_factor_at_300_K": 9.5, "coefficient_at_300_K_cm³_per_s": 1.3e-13, "cross_section_cm²": {"150 K": 4.5e-21, "450 K": 2e-20}, "its_activation_energy_near_300_K_eV": 0.05}}, "hole_capture": {"reaction": "N_C–H_i(0) + h⁺ → N_C–H_i(+1)", "centre": "neutral", "energy_released_eV": {"HSE06": 0.47, "DD-r²SCAN": 0.58, "HISS": 0.7, "r²SCAN": 0.1}, "barrier_rests_on_an_extended_curve_in": "r²SCAN", "barrier_on_the_curves_eV": {"HSE06": 0.02, "DD-r²SCAN": 0.0, "HISS": 0.01}, "Marcus's_barrier_eV": {"HSE06": 0.03, "DD-r²SCAN": 0.01, "HISS": 0.01, "r²SCAN": 0.12}, "absorbed_light_that_frees_the_carrier_eV": {"HSE06": 1.35, "DD-r²SCAN": 1.47, "HISS": 1.73, "r²SCAN": 0.84}, "direct_multiphonon_cross_section_at_300_K_cm²": {"HSE06": 3.5e-15, "DD-r²SCAN": 5.9e-15, "HISS": 5.5e-15, "r²SCAN": 9.6e-17}, "its_range_among_the_hybrids_in_decades": 0.2, "in_HSE06": {"coupling_eV_per_u½Å": 0.037, "coupling_taken_at": "N_C–H_i(+1)", "Sommerfeld_factor_at_300_K": 1.0, "coefficient_at_300_K_cm³_per_s": 3.2e-08, "cross_section_cm²": {"150 K": 5.1e-15, "450 K": 2.7e-15}, "its_activation_energy_near_300_K_eV": -0.02}}, "agreement_between_methods": {"the_level_lies": {"in the gap's lower half": "HSE06, DD-r²SCAN, HISS and r²SCAN"}, "the_lower_barrier_on_the_curves_is": {"the hole's": "HSE06, DD-r²SCAN, HISS and r²SCAN"}, "the_electron's_capture_is": {"inverted": "HSE06, DD-r²SCAN, HISS and r²SCAN"}, "the_hole's_capture_is": {"not inverted": "HSE06, DD-r²SCAN, HISS and r²SCAN"}, "range_of_λ_among_the_hybrids_as_percent_of_its_mean": 18}, "atoms_in_HSE06": {"orbital_that_takes_the_carrier": "By Löwdin's projections at x = 0.5 and one k-point, which can make like atoms differ, it has 36% on H1 (mostly s), 6% on C5 (mostly p), 5% on C4 (mostly p), 5% on C2 (mostly p) and 5% on C1 (mostly p), and 4% on the half of the atoms that is furthest from the defect.", "bonds_and_near_distances_that_change_most_Å_from_+1_to_0": ["Si3–H1 1.920 → 1.667", "Si4–H1 1.919 → 1.667", "Si4–C6 1.880 → 1.957", "Si3–C7 1.880 → 1.956", "Si2–N1 1.895 → 1.848", "Si1–N1 1.891 → 1.844"], "columns": "atom | place at x = 0, in Å from the defect's middle | move to x = 1, in Å | moments at x = 0 and 1, in μB | Bader charges likewise", "nearest_atoms": ["H1 | -0.77 0.44 0.73 | 0.08 -0.05 -0.24 | 0.26 0.00 | -0.16 -0.76", "N1 | 0.77 -0.44 -0.73 | 0.06 -0.04 -0.05 | 0.03 0.00 | -2.36 -2.37", "Si1 | 2.30 -1.33 -0.08 | 0.01 0.00 -0.02 | 0.00 0.00 | 2.89 2.91", "Si2 | 0.75 -0.43 -2.63 | 0.02 -0.01 0.00 | 0.00 0.00 | 2.90 2.92", "Si3 | -0.81 -1.30 -0.07 | 0.01 0.12 0.04 | 0.07 0.00 | 2.86 2.88", "Si4 | 0.72 1.35 -0.07 | -0.09 -0.07 0.04 | 0.07 0.00 | 2.86 2.88", "Si5 | -2.34 1.35 -0.08 | 0.03 -0.02 0.00 | 0.05 0.00 | 2.84 2.85", "C2 | -0.79 -1.32 1.82 | 0.00 -0.02 0.03 | 0.06 0.00 | -2.80 -2.83", "C3 | -2.34 1.35 1.82 | 0.00 0.00 -0.01 | 0.04 0.00 | -2.82 -2.84", "C4 | -2.34 -0.43 -0.73 | -0.04 -0.01 -0.02 | 0.04 0.00 | -2.83 -2.85", "C5 | -0.80 2.24 -0.73 | -0.01 0.04 -0.02 | 0.04 0.00 | -2.83 -2.85", "C6 | 2.27 2.21 -0.71 | -0.03 -0.02 0.01 | 0.01 0.00 | -2.85 -2.83", "C7 | -0.79 -3.07 -0.71 | 0.00 0.04 0.01 | 0.01 0.00 | -2.85 -2.83"]}, "curves_in_HSE06": {"columns": "x | Q in u½Å | the cell's energy in eV above its own minimum, of N_C–H_i(+1) | of N_C–H_i(0). Brackets mark a point that the curve leaves out, as one charge's electrons are changing their state there or before it, and a dash one that wasn't obtained.", "points": ["-2.04 | -2.39 | 2.600 | (5.345)", "-1.50 | -1.76 | 1.402 | 3.866", "-0.99 | -1.16 | 0.603 | 2.630", "-0.48 | -0.56 | 0.142 | 1.588", "0.00 | 0.00 | 0.000 | 0.787", "0.25 | 0.29 | 0.038 | 0.462", "0.50 | 0.59 | 0.150 | 0.215", "0.75 | 0.88 | 0.334 | 0.056", "1.00 | 1.17 | 0.578 | 0.000", "1.40 | 1.64 | (0.883) | 0.158", "1.77 | 2.07 | – | 0.617", "2.14 | 2.51 | – | 1.411", "2.53 | 2.96 | – | 2.602"]}, "host_crystal": {"primitive_cell_Å": ["3.0779 0.0000 0.0000", "-1.5390 2.6655 0.0000", "0.0000 0.0000 10.0772"], "supercell_matrix": [[0, 4, 0], [2, -1, -1], [-5, -2, 0]], "nearest_image_Å": 12.3, "means_over_directions_in_r²SCAN": {"optical_permittivity": 6.64, "static_permittivity": 10.0, "mean_longitudinal_optical_phonon_meV": 121}, "masses_of_one_band_and_valley_in_HSE06": {"electron": {"density_of_states": 0.35, "harmonic_mean": 0.34}, "hole": {"density_of_states": 1.6, "harmonic_mean": 0.68}}}, "notes_on_the_results": {"notes_with_values_in_HSE06_unless_they_name_another_method": ["N_C–H_i(+1) is never the lowest charge (a negative U), by at least 0.71 eV: +2 and 0 are equal at 1.19 eV from the valence band's edge.", "In r²SCAN the curves leave out one or more points at or between the minima, from where the energy or slope breaks from their trend, so barriers beyond that are less sure."]}, "run_times": ["HSE06 relaxation and search for lower electronic states in our DFT code, 3 runs (161 atoms): 21 to 22 s each on one H200.", "HSE06 in our DFT code: both charges' relaxations, the points of both curves, and the searches for lower electronic states (161 atoms): 179 s on one H100.", "HSE06 relaxation of the perfect supercell, and band edges in the primitive cell, in our DFT code (160 atoms): 14 s on one H200.", "HSE06 electron–phonon couplings with the band edges in our DFT code (161 atoms): 179 s on one H100.", "DD-r²SCAN in our DFT code: both charges' relaxations, the points of both curves, and the searches for lower electronic states (161 atoms): 253 s on one H100.", "DD-r²SCAN relaxation of the perfect supercell, and band edges in the primitive cell, in our DFT code (160 atoms): 15 s on one H200.", "HISS in our DFT code: both charges' relaxations, the points of both curves, and the searches for lower electronic states (161 atoms): 220 s on one H100.", "HISS relaxation of the perfect supercell, and band edges in the primitive cell, in our DFT code (160 atoms): 38 s on one H200.", "r²SCAN in our DFT code: both charges' relaxations, the points of both curves, and the searches for lower electronic states (161 atoms): 711 s on 32 vCPUs (AMD EPYC).", "r²SCAN relaxation of the perfect supercell, and band edges in the primitive cell, in our DFT code (160 atoms): 17 s on 32 vCPUs (AMD EPYC)."]}